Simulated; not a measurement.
{"formula": "NaLuO2", "space_group": "R-3m", "property": "orbital make-up of the electronic states", "method": {"name": "r²SCAN, with Löwdin's projections of the states", "program": "our DFT code", "known_error": "In our tests on 61 crystals, our DFT code and VASP agreed within 0.05 eV on a centre and 1 point on a share nine times in ten, but another choice of orbitals often changes a share by 10 to 60% of itself, and typically moves a centre by 0.1 eV, or by 0.3 for an early metal's d and 0.7 for a metal's p."}, "notes": ["Our DFT code projects the states on free atoms' orbitals, made orthogonal by Löwdin's method, and our own script averages over energy, so counts and shares are approximate.", "A shell's centre is the mean energy of the middle 80% of its filled states, over all its element's atoms, and its marks are the means around their 10% and 90% points. Its count includes its share of the bonds, so a formally empty shell has one too.", "What a shell has below the lowest energy that is counted, as in the 2s bands of N, O and F, is left out, so its count can be short.", "Energies are from the valence-band top, and states are counted down to −12 eV. A shell may have gaps between its marks, so its centre is a mean and needn't be a level. Weight in a distant band can pull a mark far out, and the centre too.", "The shares of the highest filled and the lowest empty state are means over any states that are degenerate with them. Those within 0.3 eV can differ, since a flatter band nearby can outweigh that state.", "The d shell of Lu is wide enough to take in part of the neighbours' states, so its weight in the filled states can be too high.", "r²SCAN puts Lu's filled 4f levels too high, so their centre is too shallow, and their share of the highest filled states can be too high.", "These states are calculated without spin–orbit coupling, which would split Lu 4f.", "The remaining notes are on the crystal's structure and ground state.", "The gap in r²SCAN is typically 20 to 30% too narrow, by our tests."], "caution": "Some of these results are doubtful; see the notes after them.", "values": {"filled_shells": {"Lu 5d": {"electrons_per_atom": 1.3, "centre_eV": -2.43, "lower_mark_eV": -3.4, "upper_mark_eV": -1.2}, "Lu 4f": {"electrons_per_atom": 14.0, "centre_eV": -1.67, "lower_mark_eV": -2.1, "upper_mark_eV": -1.0}, "O 2p": {"electrons_per_atom": 5.0, "centre_eV": -1.86, "lower_mark_eV": -3.1, "upper_mark_eV": -0.4}}, "shares_within_0.3_eV_of_the_valence_band_top_percent": {"O 2p": 71, "Lu 4f": 26, "Lu 5d": 1, "the rest": 2}, "shares_within_0.3_eV_of_the_conduction_band_bottom_percent": {"O 2p": 4, "Lu 5d": 2, "the rest": 94}, "shares_of_the_highest_filled_state_percent": {"O 2p": 74, "Lu 4f": 25, "the rest": 1}, "shares_of_the_lowest_empty_state_percent": {"Lu 5d": 2, "O 2p": 1, "the rest": 97}}, "structure": {"cell": {"a": 3.317, "c": 16.441}, "sites": [["Na", "3a", 0, 0, 0], ["Lu", "3b", 0, 0, 0.5], ["O", "6c", 0, 0, 0.2371]], "relaxed_in": "r²SCAN", "starting_structure": "a calculated one from the Materials Project"}, "ground_state": {"method": "r²SCAN", "program": "our DFT code", "energy_above_hull_meV_per_atom": 0, "magnetic_order": "none"}, "notes_on_the_results": {"notes": ["The rest of the states lies in shells that aren't named, such as most elements' outer s, or in no orbital, as between the atoms. At the conduction-band bottom it is so large that the named shells are a poor description. Most metals' empty p shells aren't projected on, so their neighbours' counts and shares take in part of that weight."]}, "run_times": {"this_property": ["Our DFT code, r²SCAN single point with density of states (4 atoms, 9×9×9 k-mesh, 20×20×20 k-mesh for the density of states): 50 s on 4 vCPUs (Intel Xeon)."]}}